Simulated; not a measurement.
{"formula": "ZrRhIn2", "space_group": "I4/mmm", "property": "Bader charges", "method": {"name": "r²SCAN, with Bader's analysis of the density", "program": "our DFT code", "known_error": "In our tests on over 100 crystals, our DFT code's and VASP's mean charges of an element differed by 0.01 e in the median, and by about 0.3 e at most, in perchlorates, where our DFT code's match a calculation with all the electrons."}, "notes": ["Sites are numbered by element in the order of the structure's list, and are given only where an element's atoms differ by 0.05 e or more.", "A Bader charge is not an oxidation state: in a salt it's usually smaller, and in an alloy it also counts how the atoms share the space.", "Our own script averages the atoms' charges, and gives any maximum of the density on a bond between two like atoms of a non-metal or metalloid to those atoms.", "Electrons between the atoms, as in an electride, count as an atom's unless the density has a maximum there."], "values": {"mean_charges_e": {"Zr": 1.46, "Rh": -1.05, "In": -0.21}, "charges_of_unlike_sites_e": {"In1": -0.43, "In2": 0.01}, "mean_basin_volumes_Å3": {"Zr": 15.1, "Rh": 19.8, "In": 21.8}}, "structure": {"cell": {"a": 4.383, "c": 16.345}, "sites": [["Zr", "4e", 0, 0, 0.1367], ["Rh", "4d", 0, 0.5, 0.25], ["In", "4c", 0, 0.5, 0], ["In", "4e", 0, 0, 0.3521]], "relaxed_in": "r²SCAN", "starting_structure": "a calculated one from the Alexandria database"}, "ground_state": {"method": "r²SCAN", "program": "our DFT code", "energy_above_hull_meV_per_atom": 52, "magnetic_order": "none"}, "run_times": {"this_property": ["Our DFT code, r²SCAN single point with Bader charges (8 atoms, 576 k-points): 20 s on 4 vCPUs (AMD EPYC)."]}}